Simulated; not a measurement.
{"formula": "Cs3Ag2CuF9", "space_group": "P-3m1", "property": "relaxed structure and formation energy", "method": {"name": "r²SCAN", "program": "dft", "known_error": "On oxides and halides in our tests, it missed measured formation enthalpies by 0.07 eV per atom and volumes by 1% on average. Its competing phases and elements may have used any of our builds. Put on one zero, their energies agreed within 0.13 meV per atom in nine of ten, but about one magnetic run in fifty ended in another state."}, "notes": ["A learned potential took the relaxation's first steps, and DFT finished it. No distortion of lower symmetry was looked for, except any that an order of spins or orbitals brings, so the crystal may be unstable against one.", "The hull is built from a list of measured and predicted phases of these elements, in the same method. Most of those were relaxed by a learned potential and then loosely by DFT, which in a few left the potential's cell as it was.", "In our tests the cohesive energies of 22 transition metals missed by 0.4 eV per atom on average, and a compound carries its elements' errors in proportion.", "The states at the Fermi level are averaged over about 0.1 eV.", "A label such as Cs1 counts that element's sites, in the structure's order.", "The formation energy is relative to bcc Cs, fcc Ag, fcc Cu and F₂ molecules.", "Our list of phases has no other structure of this formula, so none was compared.", "Without a U, r²SCAN can turn an insulating oxide or halide with moments into a metal.", "r²SCAN can give a metal moments that are too large, or that the real one lacks, and can choose the wrong order."], "caution": "Some of these results are doubtful; see the notes after them.", "structure": {"cell": {"a": 6.156, "c": 7.556}, "sites": [["Cs", "1a", 0, 0, 0], ["Cs", "2d", "1/3", "2/3", 0.3279], ["Ag", "2d", "1/3", "2/3", 0.8209], ["Cu", "1b", 0, 0, 0.5], ["F", "3e", 0.5, 0, 0], ["F", "6i", 0.15, 0.85, 0.6473]], "relaxed_in": "r²SCAN", "before_relaxation": {"source": "a calculated one from the Alexandria database", "space_group": "P-3m1", "cell": {"a": 6.241, "c": 7.659}, "sites": [["Cs", "1a", 0, 0, 0], ["Cs", "2d", "1/3", "2/3", 0.3295], ["Ag", "2d", "1/3", "2/3", 0.8213], ["Cu", "1b", 0, 0, 0.5], ["F", "3e", 0.5, 0, 0], ["F", "6i", 0.1533, 0.8467, 0.6503]]}}, "values": {"formation_energy_eV_per_atom": -2.173, "energy_above_hull_meV_per_atom": 18, "cohesive_energy_eV_per_atom": 3.48, "band_gap_eV": 0.0, "states_at_fermi_level_per_eV_per_atom": 0.2, "unenhanced_sommerfeld_coefficient_mJ_per_K2_per_mol_of_atoms": 0.46, "density_g_per_cm3": 5.68, "volume_Å3_per_atom": 16.53, "magnetic_order": "ferromagnetic", "kind_of_order_is_decided_in_this_method": true, "net_moment_μB_per_formula_unit": 0.99, "dimensions_of_bonding": 3, "is_polar": false, "nearest_neighbours_Å": {"Cu–F": 1.95, "Ag–F": 2.23, "Cs–F": 3.05}, "neighbours": {"Cs1": "12 F (6 at 3.08 and 6 at 3.11 Å) [CsF₁₂ cuboctahedron]", "Cs2": "12 F (3 at 3.05, 6 at 3.09 and 3 at 3.11 Å) [CsF₁₂ cuboctahedron]", "Ag": "6 F (3 at 2.23 and 3 at 2.35 Å) [AgF₆ octahedron]", "Cu": "6 F at 1.95 Å [CuF₆ octahedron]", "F1": "2 Ag at 2.23 Å (180° apart) and 4 Cs (2 at 3.05 and 2 at 3.08 Å)", "F2": "1 Cu at 1.95 Å, 1 Ag at 2.35 Å (Cu–F–Ag 179°) and 4 Cs (2 at 3.09 and 2 at 3.11 Å)"}, "shortest_distances_of_other_pairs_Å": {"Cs–Ag": 3.73, "Cs–Cu": 3.78}, "lowest_mixture_of_other_formulas": [{"formula": "Cs4Ag3CuF12", "space_group": "Im-3m", "share_of_atoms": 0.667, "formation_energy_eV_per_atom": -2.166, "structure_is_from": "Alexandria"}, {"formula": "Cs2AgCuF6", "space_group": "I4/mmm", "share_of_atoms": 0.333, "formation_energy_eV_per_atom": -2.241, "structure_is_from": "OQMD"}], "energy_above_that_mixture_meV_per_atom": 18}, "notes_on_the_results": {"notes": ["Through its 6 F, Ag shares corners with 3 Ag (Ag–F–Ag 180°) and 3 Cu. Through its 6 F, Cu shares corners with 6 Ag. That count leaves out Cs.", "The Cu ions lie on a symmetry axis and, by a rough count from the net moment, may have their d level partly filled. Uniform strains that split it led to no clearly lower state, but no run started from a Jahn–Teller distortion that alternates from ion to ion. So r²SCAN could have missed a gap that needs such a distortion, or an order of the orbitals or charges.", "It has no gap, as the valence and conduction bands overlap, by at least 0.37 eV."]}, "run_times": {"relaxation_and_ground_state": ["The learned potential PET-MAD, first guess at the structure, which DFT may not use (15 atoms): 11 s on 4 vCPUs (Intel Xeon).", "r²SCAN single point, 6 runs (15 atoms): from 15 s (36 k-points, spin-polarised) to 34 s (144 k-points, spin-polarised, light settings) on 4 vCPUs (Intel Xeon), summing to 2.1 min.", "r²SCAN single point, 16 runs (spin-polarised): from 4 s (15 atoms, 100 k-points, light settings) to 4.3 min (60 atoms, 128 k-points) on 16 vCPUs, summing to 11 min.", "r²SCAN relaxation, 3 runs (spin-polarised, 5 steps): from 19 s (15 atoms, 144 k-points) to 2.2 min (60 atoms, 40 k-points) on 16 vCPUs (Intel Xeon), summing to 3.2 min.", "r²SCAN single point with band energies, 4 runs (15 atoms, 8×8×8 k-mesh, spin-polarised): from 26 s (bands at 6 k-points) to 42 s (bands at 117 k-points) on 16 vCPUs, summing to 2.3 min.", "Together these used 4.6 vCPU-hours."]}}